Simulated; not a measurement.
{"formula": "La2Si2O7", "space_group": "P2_1/c", "property": "infrared spectrum", "method": {"name": "r²SCAN, from the harmonic vibrations at Γ and the Born charges", "program": "dft", "known_error": "In our tests of r²SCAN on 200 measured infrared and Raman lines of 41 crystals, half of the frequencies were within 1.6% and nine in ten within 7%, soft ones worst, but no intensity was compared with a measurement."}, "notes": ["By symmetry, the optical modes are 15Ag + 15Bg, seen in Raman spectra alone; and 17Au + 16Bu, seen in infrared spectra alone.", "Only a few kinds of bond are examined in naming a mode's motion, so it may also stretch others.", "The lines are at their harmonic, transverse frequencies. Stability away from Γ wasn't calculated. Intensities are areas, averaged over directions and for a mole of the formula as it's written. A relative one has the largest as 100, and is null where symmetry forbids the line. Brackets give the direction of the field that is absorbed. Only the main shares of the kinetic energy are given.", "The remaining notes are on the crystal's structure and ground state.", "A crystal with this formula and space group has been made, but this one began from another, predicted structure, and needn't have the same arrangement of atoms.", "The gap in r²SCAN is typically 20 to 30% too narrow, by our tests."], "caution": "The crystal's structure or ground state is in some doubt; see the notes after the results.", "structure": {"cell": {"a": 4.713, "b": 11.574, "c": 5.885, "beta": 95.57}, "sites": [["La", "4e", 0.3769, 0.1478, 0.5942], ["Si", "4e", 0.1382, 0.6086, 0.3656], ["O", "2a", 0, 0, 0], ["O", "4e", 0.1194, 0.1938, 0.2323], ["O", "4e", 0.2839, 0.5556, 0.1463], ["O", "4e", 0.3681, 0.6773, 0.5384]], "relaxed_in": "r²SCAN", "starting_structure": "a calculated one from the Open Quantum Materials Database"}, "values": {"infrared_active_lines": 33, "strongest_line_cm-1": 896, "its_intensity_km_per_mol": 2192, "total_intensity_km_per_mol": 9886, "highest_polar_longitudinal_frequency_cm-1": 1082, "lines": [{"frequency_cm-1": 46, "symmetry": "Ag", "relative_intensity": null, "raman_active": true, "kinetic_energy": "La 76%, O 17%"}, {"frequency_cm-1": 56, "symmetry": "Bg", "relative_intensity": null, "raman_active": true, "kinetic_energy": "La 93%"}, {"frequency_cm-1": 66, "symmetry": "Au (∥ b)", "relative_intensity": 0, "raman_active": false, "kinetic_energy": "La 90%"}, {"frequency_cm-1": 67, "symmetry": "Bu (⊥ b)", "relative_intensity": 0, "raman_active": false, "kinetic_energy": "O 81%", "motion": "bends Si₂O₇ groups"}, {"frequency_cm-1": 90, "symmetry": "Ag", "relative_intensity": null, "raman_active": true, "kinetic_energy": "La 97%"}, {"frequency_cm-1": 99, "symmetry": "Au (∥ b)", "relative_intensity": 0, "raman_active": false, "kinetic_energy": "O 62%, La 20%, Si 18%"}, {"frequency_cm-1": 129, "symmetry": "Bu (⊥ b)", "relative_intensity": 5, "raman_active": false, "kinetic_energy": "O 81%", "motion": "bends Si₂O₇ groups"}, {"frequency_cm-1": 131, "symmetry": "Bg", "relative_intensity": null, "raman_active": true, "kinetic_energy": "La 76%, O 17%"}, {"frequency_cm-1": 138, "symmetry": "Ag", "relative_intensity": null, "raman_active": true, "kinetic_energy": "La 53%, O 35%"}, {"frequency_cm-1": 140, "symmetry": "Au (∥ b)", "relative_intensity": 0, "raman_active": false, "kinetic_energy": "O 60%, La 31%"}, {"frequency_cm-1": 151, "symmetry": "Au (∥ b)", "relative_intensity": 2, "raman_active": false, "kinetic_energy": "O 62%, La 28%"}, {"frequency_cm-1": 152, "symmetry": "Bu (⊥ b)", "relative_intensity": 3, "raman_active": false, "kinetic_energy": "La 74%, O 25%"}, {"frequency_cm-1": 159, "symmetry": "Au (∥ b)", "relative_intensity": 3, "raman_active": false, "kinetic_energy": "O 71%, Si 17%", "motion": "shifts Si₂O₇ groups"}, {"frequency_cm-1": 168, "symmetry": "Bu (⊥ b)", "relative_intensity": 21, "raman_active": false, "kinetic_energy": "O 52%, La 34%"}, {"frequency_cm-1": 175, "symmetry": "Bg", "relative_intensity": null, "raman_active": true, "kinetic_energy": "La 76%, O 22%"}, {"frequency_cm-1": 179, "symmetry": "Ag", "relative_intensity": null, "raman_active": true, "kinetic_energy": "O 87%", "motion": "turns Si₂O₇ groups"}, {"frequency_cm-1": 186, "symmetry": "Bu (⊥ b)", "relative_intensity": 4, "raman_active": false, "kinetic_energy": "O 84%, La 16%", "motion": "bends Si₂O₇ groups"}, {"frequency_cm-1": 189, "symmetry": "Bg", "relative_intensity": null, "raman_active": true, "kinetic_energy": "O 74%, La 17%", "motion": "turns Si₂O₇ groups"}, {"frequency_cm-1": 191, "symmetry": "Au (∥ b)", "relative_intensity": 2, "raman_active": false, "kinetic_energy": "O 82%", "motion": "bends Si₂O₇ groups"}, {"frequency_cm-1": 203, "symmetry": "Ag", "relative_intensity": null, "raman_active": true, "kinetic_energy": "O 60%, La 33%"}, {"frequency_cm-1": 220, "symmetry": "Bg", "relative_intensity": null, "raman_active": true, "kinetic_energy": "O 72%, La 19%", "motion": "turns Si₂O₇ groups"}, {"frequency_cm-1": 222, "symmetry": "Au (∥ b)", "relative_intensity": 17, "raman_active": false, "kinetic_energy": "O 68%, La 23%"}, {"frequency_cm-1": 223, "symmetry": "Bu (⊥ b)", "relative_intensity": 17, "raman_active": false, "kinetic_energy": "O 64%, Si 22%"}, {"frequency_cm-1": 263, "symmetry": "Ag", "relative_intensity": null, "raman_active": true, "kinetic_energy": "O 70%, La 22%", "motion": "turns Si₂O₇ groups"}, {"frequency_cm-1": 274, "symmetry": "Bg", "relative_intensity": null, "raman_active": true, "kinetic_energy": "O 84%", "motion": "turns Si₂O₇ groups"}, {"frequency_cm-1": 277, "symmetry": "Bu (⊥ b)", "relative_intensity": 20, "raman_active": false, "kinetic_energy": "O 69%, Si 21%", "motion": "stretches La–O"}, {"frequency_cm-1": 280, "symmetry": "Au (∥ b)", "relative_intensity": 11, "raman_active": false, "kinetic_energy": "O 73%, La 17%", "motion": "stretches La–O"}, {"frequency_cm-1": 311, "symmetry": "Ag", "relative_intensity": null, "raman_active": true, "kinetic_energy": "O 81%, Si 15%", "motion": "bends Si₂O₇ groups"}, {"frequency_cm-1": 321, "symmetry": "Bg", "relative_intensity": null, "raman_active": true, "kinetic_energy": "O 87%", "motion": "bends Si₂O₇ groups"}, {"frequency_cm-1": 346, "symmetry": "Ag", "relative_intensity": null, "raman_active": true, "kinetic_energy": "O 92%", "motion": "bends Si₂O₇ groups"}, {"frequency_cm-1": 361, "symmetry": "Ag", "relative_intensity": null, "raman_active": true, "kinetic_energy": "O 94%", "motion": "bends Si₂O₇ groups"}, {"frequency_cm-1": 363, "symmetry": "Au (∥ b)", "relative_intensity": 0, "raman_active": false, "kinetic_energy": "O 97%", "motion": "bends Si₂O₇ groups"}, {"frequency_cm-1": 365, "symmetry": "Bg", "relative_intensity": null, "raman_active": true, "kinetic_energy": "O 90%", "motion": "bends Si₂O₇ groups"}, {"frequency_cm-1": 381, "symmetry": "Bu (⊥ b)", "relative_intensity": 0, "raman_active": false, "kinetic_energy": "O 97%", "motion": "bends Si₂O₇ groups"}, {"frequency_cm-1": 398, "symmetry": "Bg", "relative_intensity": null, "raman_active": true, "kinetic_energy": "O 68%, Si 30%", "motion": "bends Si₂O₇ groups"}, {"frequency_cm-1": 403, "symmetry": "Bu (⊥ b)", "relative_intensity": 0, "raman_active": false, "kinetic_energy": "O 93%", "motion": "bends Si₂O₇ groups"}, {"frequency_cm-1": 455, "symmetry": "Bg", "relative_intensity": null, "raman_active": true, "kinetic_energy": "O 64%, Si 35%", "motion": "bends Si₂O₇ groups"}, {"frequency_cm-1": 456, "symmetry": "Bu (⊥ b)", "relative_intensity": 8, "raman_active": false, "kinetic_energy": "O 64%, Si 34%", "motion": "bends Si₂O₇ groups"}, {"frequency_cm-1": 458, "symmetry": "Ag", "relative_intensity": null, "raman_active": true, "kinetic_energy": "O 64%, Si 33%", "motion": "bends Si₂O₇ groups"}, {"frequency_cm-1": 458, "symmetry": "Au (∥ b)", "relative_intensity": 2, "raman_active": false, "kinetic_energy": "O 64%, Si 35%", "motion": "bends Si₂O₇ groups"}, {"frequency_cm-1": 469, "symmetry": "Au (∥ b)", "relative_intensity": 17, "raman_active": false, "kinetic_energy": "O 73%, Si 26%", "motion": "bends Si₂O₇ groups"}, {"frequency_cm-1": 477, "symmetry": "Au (∥ b)", "relative_intensity": 18, "raman_active": false, "kinetic_energy": "O 79%, Si 21%", "motion": "bends Si₂O₇ groups"}, {"frequency_cm-1": 494, "symmetry": "Ag", "relative_intensity": null, "raman_active": true, "kinetic_energy": "O 73%, Si 26%", "motion": "bends Si₂O₇ groups"}, {"frequency_cm-1": 499, "symmetry": "Bu (⊥ b)", "relative_intensity": 17, "raman_active": false, "kinetic_energy": "O 70%, Si 29%", "motion": "bends Si₂O₇ groups"}, {"frequency_cm-1": 536, "symmetry": "Au (∥ b)", "relative_intensity": 1, "raman_active": false, "kinetic_energy": "O 85%", "motion": "bends Si₂O₇ groups"}, {"frequency_cm-1": 541, "symmetry": "Bg", "relative_intensity": null, "raman_active": true, "kinetic_energy": "O 84%", "motion": "bends Si₂O₇ groups"}, {"frequency_cm-1": 547, "symmetry": "Bu (⊥ b)", "relative_intensity": 9, "raman_active": false, "kinetic_energy": "O 83%", "motion": "bends Si₂O₇ groups"}, {"frequency_cm-1": 633, "symmetry": "Bg", "relative_intensity": null, "raman_active": true, "kinetic_energy": "Si 57%, O 43%", "motion": "stretches Si–O symmetrically"}, {"frequency_cm-1": 634, "symmetry": "Ag", "relative_intensity": null, "raman_active": true, "kinetic_energy": "Si 62%, O 38%", "motion": "stretches Si–O symmetrically"}, {"frequency_cm-1": 827, "symmetry": "Au (∥ b)", "relative_intensity": 0, "raman_active": false, "kinetic_energy": "O 82%, Si 18%", "motion": "stretches Si–O"}, {"frequency_cm-1": 828, "symmetry": "Bu (⊥ b)", "relative_intensity": 44, "raman_active": false, "kinetic_energy": "O 80%, Si 19%", "motion": "stretches Si–O"}, {"frequency_cm-1": 870, "symmetry": "Ag", "relative_intensity": null, "raman_active": true, "kinetic_energy": "O 59%, Si 41%", "motion": "stretches Si–O antisymmetrically"}, {"frequency_cm-1": 872, "symmetry": "Au (∥ b)", "relative_intensity": 56, "raman_active": false, "kinetic_energy": "O 63%, Si 37%", "motion": "stretches Si–O antisymmetrically"}, {"frequency_cm-1": 885, "symmetry": "Bg", "relative_intensity": null, "raman_active": true, "kinetic_energy": "O 68%, Si 32%", "motion": "stretches Si–O"}, {"frequency_cm-1": 896, "symmetry": "Bu (⊥ b)", "relative_intensity": 100, "raman_active": false, "kinetic_energy": "O 57%, Si 43%", "motion": "stretches Si–O antisymmetrically"}, {"frequency_cm-1": 903, "symmetry": "Ag", "relative_intensity": null, "raman_active": true, "kinetic_energy": "O 56%, Si 44%", "motion": "stretches Si–O antisymmetrically"}, {"frequency_cm-1": 913, "symmetry": "Bg", "relative_intensity": null, "raman_active": true, "kinetic_energy": "O 55%, Si 45%", "motion": "stretches Si–O antisymmetrically"}, {"frequency_cm-1": 914, "symmetry": "Au (∥ b)", "relative_intensity": 2, "raman_active": false, "kinetic_energy": "O 56%, Si 44%", "motion": "stretches Si–O antisymmetrically"}, {"frequency_cm-1": 927, "symmetry": "Ag", "relative_intensity": null, "raman_active": true, "kinetic_energy": "O 73%, Si 27%", "motion": "stretches Si–O"}, {"frequency_cm-1": 929, "symmetry": "Bu (⊥ b)", "relative_intensity": 37, "raman_active": false, "kinetic_energy": "O 68%, Si 32%", "motion": "stretches Si–O antisymmetrically"}, {"frequency_cm-1": 942, "symmetry": "Bg", "relative_intensity": null, "raman_active": true, "kinetic_energy": "O 66%, Si 33%", "motion": "stretches Si–O"}, {"frequency_cm-1": 1025, "symmetry": "Au (∥ b)", "relative_intensity": 22, "raman_active": false, "kinetic_energy": "O 88%", "motion": "stretches Si–O antisymmetrically"}, {"frequency_cm-1": 1062, "symmetry": "Bu (⊥ b)", "relative_intensity": 8, "raman_active": false, "kinetic_energy": "O 80%, Si 20%", "motion": "stretches Si–O antisymmetrically"}]}, "ground_state": {"method": "r²SCAN", "program": "dft", "energy_above_hull_meV_per_atom": 57, "magnetic_order": "none"}, "notes_on_the_results": {"notes": ["The Born charges, as means over directions and each element's atoms, are 4.05 for La, 3.47 for Si and −2.15 for O. A line's dipole needn't follow from the mean Born charges, since their principal values run from −3.51 to −1.17 for O.", "The remaining notes are on the crystal's structure and ground state.", "The crystal lies 57 meV per atom above another structure of this formula, in space group P4_1."]}, "run_times": {"this_property": ["r²SCAN DFPT Γ-point phonons, permittivity and Born charges with their ground state (22 atoms, 30 k-points, further k-points of its own for the field's response): 48 s on 16 vCPUs (AMD EPYC)."]}}